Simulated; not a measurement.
{"formula": "Ag5Se2F2", "space_group": "C2/m", "property": "relaxed structure and formation energy", "method": {"name": "r²SCAN", "program": "dft", "known_error": "On compounds other than oxides and halides in our tests, it missed measured formation enthalpies by 0.06 eV per atom and volumes by 1.6% on average. Its competing phases and elements may have used any of our builds. Put on one zero, their energies agreed within 0.13 meV per atom in nine of ten, but about one magnetic run in fifty ended in another state."}, "notes": ["A learned potential took the relaxation's first steps, and DFT finished it. No distortion of lower symmetry was looked for, except any that an order of spins or orbitals brings, so the crystal may be unstable against one.", "The hull is built from a list of measured and predicted phases of these elements, in the same method. Most of those were relaxed by a learned potential and then loosely by DFT, which in a few left the potential's cell as it was.", "In our tests the cohesive energies of 22 transition metals missed by 0.4 eV per atom on average, and a compound carries its elements' errors in proportion.", "The states at the Fermi level are averaged over about 0.1 eV.", "A label such as Ag1 counts that element's sites, in the structure's order.", "The formation energy is relative to fcc Ag, trigonal Se and F₂ molecules."], "structure": {"cell": {"a": 13.261, "b": 4.121, "c": 7.469, "beta": 116.35}, "sites": [["Ag", "2a", 0, 0, 0], ["Ag", "4i", 0.1237, 0, 0.4315], ["Ag", "4i", 0.3311, 0, 0.9848], ["Se", "4i", 0.0964, 0, 0.7758], ["F", "4i", 0.3135, 0, 0.6586]], "relaxed_in": "r²SCAN", "before_relaxation": {"source": "a calculated one from the Alexandria database", "space_group": "C2/m", "cell": {"a": 13.403, "b": 4.254, "c": 7.554, "beta": 116.87}, "sites": [["Ag", "2a", 0, 0, 0], ["Ag", "4i", 0.1238, 0, 0.4339], ["Ag", "4i", 0.3323, 0, 0.9934], ["Se", "4i", 0.0963, 0, 0.777], ["F", "4i", 0.3139, 0, 0.662]]}}, "values": {"formation_energy_eV_per_atom": -0.556, "energy_above_hull_meV_per_atom": 58, "cohesive_energy_eV_per_atom": 2.91, "band_gap_eV": 0.0, "states_at_fermi_level_per_eV_per_atom": 0.35, "unenhanced_sommerfeld_coefficient_mJ_per_K2_per_mol_of_atoms": 0.82, "density_g_per_cm3": 6.68, "volume_Å3_per_atom": 20.32, "magnetic_order": "none", "dimensions_of_bonding": 3, "is_polar": false, "nearest_neighbours_Å": {"Ag–F": 2.33, "Ag–Se": 2.52}, "neighbours": {"Ag1": "2 Se at 2.52 Å (180° apart) and 6 Ag (2 at 2.90 and 4 at 3.01 Å)", "Ag2": "3 F (1 at 2.33 and 2 at 2.43 Å), 2 Se at 2.63 and 2.75 Å and 1 Ag at 2.90 Å [distorted AgF₃Se₂ trigonal bipyramid]", "Ag3": "1 F at 2.34 Å, 3 Se (2 at 2.62 and 1 at 2.79 Å) and 4 Ag (2 at 3.01 and 2 at 3.06 Å)", "Se": "6 Ag at 2.52 to 2.79 Å", "F": "4 Ag (1 at 2.33, 1 at 2.34 and 2 at 2.43 Å)"}, "lowest_mixture_of_other_formulas": [{"formula": "Ag3SeF", "space_group": "P2_1/c", "share_of_atoms": 0.667, "formation_energy_eV_per_atom": -0.573, "structure_is_from": "OQMD"}, {"formula": "Ag3SeF2", "space_group": "Immm", "share_of_atoms": 0.267, "formation_energy_eV_per_atom": -0.848, "structure_is_from": "Alexandria"}, {"formula": "AgSe2", "space_group": "Pnnm", "share_of_atoms": 0.067, "formation_energy_eV_per_atom": -0.088, "structure_is_by_analogy": true}], "energy_above_that_mixture_meV_per_atom": 58}, "notes_on_the_results": {"notes": ["Through its 2 Se, Ag1 shares corners with 10 Ag (Ag–Se–Ag 68 to 160°). Through its 2 Se and 3 F, Ag2 shares edges with 4 Ag, and corners with 11 Ag (Ag–Se/F–Ag 68 to 178°). Through its 3 Se and 1 F, Ag3 shares edges with 3 Ag, and corners with 12 Ag (Ag–Se/F–Ag 72 to 178°).", "Another structure of this formula, one from Alexandria in space group C2/m too but with its atoms arranged differently, lies 49 meV per atom below the crystal. That structure has a formation energy of −0.605 eV per atom and 19.1 Å³ per atom, and is listed with 9 atoms in its primitive cell. On its own mesh of k-points, that structure's gap is zero in r²SCAN.", "No lower state came from starting with parallel spins."]}, "run_times": {"relaxation_and_ground_state": ["The learned potential PET-MAD, first guess at the structure, which DFT may not use (9 atoms): 10 s on 4 vCPUs (AMD EPYC).", "r²SCAN single point, 2 runs (9 atoms): 32 s (200 k-points, light settings) and 36 s (60 k-points, spin-polarised) on 4 vCPUs (Intel Xeon).", "r²SCAN single point, 3 runs (9 atoms): from 8 s (525 k-points) to 12 s (200 k-points, spin-polarised, light settings) on 16 vCPUs, summing to 28 s.", "r²SCAN relaxation (9 atoms, 200 k-points, 6 steps): 8 s on 16 vCPUs (AMD EPYC).", "r²SCAN single point with band energies (9 atoms, 270 k-points, bands at 386 k-points): 19 s on 16 vCPUs (Intel Xeon).", "Together these used 20 vCPU-minutes."]}}